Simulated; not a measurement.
{"formula": "La3FeC4", "space_group": "C2/m", "property": "magnetic ground state among collinear orders", "method": {"name": "r²SCAN", "program": "dft", "known_error": "On metals of V to Ni other than oxides and halides in our tests, it told rightly whether a magnet has a net moment or is an antiferromagnet in 82 of 96, made strong magnets' net moments 14% too large on average, and gave moments to 13 of 22 that have no magnetic order. Its competing phases and elements may have used any of our builds. Put on one zero, their energies agreed within 0.13 meV per atom in nine of ten, but about one magnetic run in fifty ended in another state."}, "notes": ["The moments are spins alone, and a site's is that within a sphere whose radius is about 0.4 of its atom's shortest bond.", "r²SCAN puts the magnetic metals Cr, Fe and Co too low in energy beside many of their compounds, so one that has been made can seem unstable, most of all where that element is among its competing phases.", "Plain r²SCAN's moments in the antiferromagnetic metals that we tested were about right where the measured ones are large, but 1 to 2 μB too high where those are about 2 μB or less. Plain r²SCAN also gives moments, small or large, to many metals that have no magnetic order."], "caution": "Some of these results are doubtful; see the notes after them.", "structure": {"cell": {"a": 16.43, "b": 3.782, "c": 4.512, "beta": 99.37}, "sites": [["La", "2a", 0, 0, 0], ["La", "4i", 0.1739, 0, 0.7123], ["Fe", "2d", 0, 0.5, 0.5], ["C", "4i", 0.3352, 0, 0.7759], ["C", "4i", 0.4047, 0, 0.6584]], "relaxed_in": "r²SCAN", "starting_structure": "a calculated one from the Alexandria database"}, "values": {"magnetic_order": "antiferromagnetic", "kind_of_order_is_decided_in_this_method": false, "net_moment_μB_per_formula_unit": 0.0, "site_moments_μB": {"Fe": [1.17, -1.17]}, "list_of_orders": [{"order": "parallel spins", "energy_meV_per_magnetic_atom": 0}, {"order": "the ground state's order (spins opposed in none of the Fe–Fe pairs at 3.79 Å, all at 4.50 Å and none at 8.43 Å)", "energy_meV_per_magnetic_atom": 2.3}, {"order": "spins opposed in none of the Fe–Fe pairs at 3.79 Å, none at 4.50 Å and all at 8.43 Å", "energy_meV_per_magnetic_atom": 10.3}, {"order": "spins opposed in none of the Fe–Fe pairs at 3.79 Å, all at 4.50 Å and half at 8.43 Å", "energy_meV_per_magnetic_atom": 12.2}, {"order": "spins opposed in all of the Fe–Fe pairs at 3.79 Å, none at 4.50 Å and half at 8.43 Å", "energy_meV_per_magnetic_atom": 83}]}, "ground_state": {"method": "r²SCAN", "program": "dft", "energy_above_hull_meV_per_atom": 38}, "notes_on_the_results": {"notes": ["By their coarse meshes of k-points, the list's energies can be several meV off.", "The magnetic order is undecided, since the lowest states are too close to rank with confidence. One of them has a net moment of 0.8 μB per formula unit, and the values are for another. Spins are parallel out to 3.78 Å, and opposed in all of the Fe–Fe pairs at 4.51 Å and in all at 5.89 Å. The spins form alternating (001) layers, 4.5 Å apart.", "This is the lowest state found from 12 collinear starts. The list's distances and energies, per Fe, are from rougher runs with fewer k-points, on the structure relaxed from parallel spins. With the two compared states relaxed and with the full k-points, this state lies 1.0 meV per Fe below parallel spins. The list leaves out further states, from +15.9 up."]}}